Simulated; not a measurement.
{"formula": "C18H16Ge", "space_group": "C2/c", "property": "band gap", "method": {"name": "HSE06, without phonons or spin–orbit coupling, but for the values that name the coupling", "program": "dft", "known_error": "In our tests on crystals of molecules or rare-gas atoms, HSE06's gap was 2 to 4.6 eV narrower than our G₀W₀'s and 3.8 narrower than one measured band gap, though 0.3 above one edge of absorption."}, "notes": ["HSE06's band edges were sought on its k-mesh, at points where the ground state's bands lie at or near their edges, and where its own levels pointed to a narrower gap. So a place that symmetry doesn't fix is usually taken from those bands, and is only rough.", "Coordinates of k are in the reciprocal axes of the conventional cell."], "values": {"band_gap_eV": 4.43, "gap_type": "indirect, but nearly direct", "valence_top_at": "Γ", "conduction_bottom_at": "near k = (0.59, 0.27, −0.15)", "least_direct_gap_eV": 4.45, "least_direct_gap_at": "Γ", "band_gap_with_spin_orbit_eV": 4.43}, "structure": {"cell": {"a": 16.005, "b": 9.362, "c": 10.882, "beta": 118.17}, "sites": [["Ge", "4e", 0, 0.2413, 0.25], ["C", "8f", 0.0442, 0.3525, 0.1423], ["C", "8f", 0.0981, 0.1199, 0.3771], ["C", "8f", 0.1254, 0.317, 0.8549], ["C", "8f", 0.1349, 0.2713, 0.7404], ["C", "8f", 0.1609, 0.0463, 0.4638], ["C", "8f", 0.1911, 0.4095, 0.9519], ["C", "8f", 0.2104, 0.32, 0.722], ["C", "8f", 0.2236, 0.0869, 0.182], ["C", "8f", 0.2319, 0.0423, 0.0651], ["H", "8f", 0.0133, 0.4212, 0.4291], ["H", "8f", 0.065, 0.2806, 0.0826], ["H", "8f", 0.0669, 0.2788, 0.8697], ["H", "8f", 0.0843, 0.197, 0.666], ["H", "8f", 0.1048, 0.4179, 0.2107], ["H", "8f", 0.1649, 0.0488, 0.1965], ["H", "8f", 0.185, 0.4423, 0.0428], ["H", "8f", 0.2182, 0.2851, 0.6329]], "relaxed_in": "r²SCAN+rVV10", "starting_structure": "a measured one from the Crystallography Open Database"}, "ground_state": {"method": "r²SCAN+rVV10", "program": "dft", "energy_above_hull_meV_per_atom": 250, "band_gap_eV": 3.71, "magnetic_order": "none"}, "notes_on_the_results": {"notes": ["At their nearest, the two edges' k-points lie 0.30 Å⁻¹ apart.", "Spin–orbit coupling doesn't change the gap in r²SCAN on this structure, and so is taken not to change HSE06's."]}, "run_times": {"this_property": ["HSE06 single point with band energies (70 atoms, 8 k-points, bands at 3 k-points): 44 s on 32 vCPUs (Intel Xeon).", "r²SCAN single point, 2 runs (70 atoms): 14 s (16 k-points) and 18 s (60 k-points) on 16 vCPUs (Intel Xeon).", "r²SCAN single point with band energies, 2 runs (70 atoms, 16 k-points): 26 s (bands at 20 k-points) and 38 s (bands at 52 k-points) on 16 vCPUs (Intel Xeon).", "r²SCAN+SOC single point with band energies (70 atoms, 16 k-points, with a search for the band edges over many further k-points): 17 s on 16 vCPUs (AMD EPYC).", "Together these used 54 vCPU-minutes.", "Of these, the runs added for a study of the band edges with spin–orbit coupling (methods run: r²SCAN, r²SCAN+SOC) used 30 vCPU-minutes.", "A calculation may also rest on runs that weren't added for it."]}}